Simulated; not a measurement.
{"material": "amorphous Ta₇₄Ti₂₆ oxide", "family": "optical oxide films and glasses", "design": {"base": "Ta", "second": "Ti", "second_percent": 26, "third": null, "third_percent": 0, "fourth": null, "fourth_percent": 0}, "nominal_atomic_percent": {"O": 70.33, "Ta": 21.96, "Ti": 7.72}, "method": "The learned potential PET-MAD-S 1.6 cooled 6 melts of about 100 atoms (starting temperature 4000 to 4400 K) at 88 to 96 K/ps, with its pressure corrected to DFT's, to 45% of their starting temperature, and then to 300 K in a few ps. r²SCAN+rVV10 then relaxed each glass's atoms and volume at 0 K. Springs kept the hot anions from pairing. So fast a quench leaves more disorder than a real glass has, and the composition may really crystallise or unmix. VASP then calculated the cells in r²SCAN+rVV10 at one k-point, without spin. A cell counts as relaxed if no force is over 0.15 eV/Å. A learned potential proposes how the ions follow a strain or a field, and directions in which it slides are pinned. That can leave one cell's modulus a fifth too high. The moduli are Voigt's averages, an upper bound. Neighbours are counted within 1.32 times the cation's usual distance to its three nearest anions, and their means are over the cations. The mean bond length averages each kind of bond's median. The formation energy is from the elements' crystals and molecules, whose runs had their own cutoff and k-meshes, with no correction. The electrons' responses are plain r²SCAN's. The spectrum is of independent electrons on a finer mesh, with the empty bands raised by HSE06's shift. Tauc's line is fitted where α is 30,000 to 200,000 per cm, and no gap is given where it ends well below the cells' lowest transitions. The index is at 633 nm, from ε∞ in a finite field, with that spectrum's dispersion.", "check_against_measurements": {"summary": "Against measurements on dense films and bulk glasses of oxides and oxynitrides, this method's mean error, and its root-mean-square error in a change, were: density 1% low and 5% (45 cases); Young's modulus 18% low and 21% (29 cases); index 1% high and 3% (34 cases); dielectric constant κ 3% low and 37% (76 cases); Tauc gap 13% low and 23% (31 cases, and 1 with no value). Over amorphous materials of all sorts, they were 1% high and 2% for 50 bond lengths, and 1% high and 13% for 53 coordination numbers. No formation energy or thermal conductivity was compared.", "properties": {"density": {"bar": "met", "least_change_taken_as_resolved": "12%"}, "Young's modulus": {"bar": "missed, with an error in a change of 21% (23% among films), against a bar of 11% and 64% for predicting no change", "least_change_taken_as_resolved": "26%"}, "refractive index": {"bar": "missed, with an error in a change of 4.1% among films, against a bar of 3.5% and 19% for predicting no change", "least_change_taken_as_resolved": "7%"}, "dielectric constant κ": {"bar": "missed, with an error in a change of 37% (45% among films), against a bar of 15% and 90% for predicting no change", "least_change_taken_as_resolved": "57%"}, "Tauc gap": {"bar": "missed, with an error in a change of 23%, against a bar of 9% and 39% for predicting no change", "least_change_taken_as_resolved": "26%"}, "mean bond length": {"bar": "missed, with an error in a change of 2.7% among films, against a bar of 2% and 22% for predicting no change", "least_change_taken_as_resolved": "4%"}, "mean coordination number": {"bar": "missed, with an error in a change of 13% (15% among films), against a bar of 10% and 69% for predicting no change", "least_change_taken_as_resolved": "17%"}}}, "density_g_per_cm3": {"mean": 6.852, "standard_error": 0.112, "cells": 6}, "youngs_modulus_gpa": {"mean": 98.319, "standard_error": 7.469, "cells": 5}, "refractive_index": {"mean": 2.167, "standard_error": 0.03, "cells": 4}, "static_dielectric_constant": {"mean": 21.631, "standard_error": 2.645, "cells": 4}, "tauc_gap_ev": {"mean": 4.408, "standard_error": 0.034, "cells": 4}, "mean_coordination": {"mean": 5.648, "standard_error": 0.034, "cells": 6}, "mean_bond_length_angstrom": {"mean": 1.952, "standard_error": 0.002, "cells": 6}, "formation_energy_ev_per_atom": {"mean": -3.086, "standard_error": 0.007, "cells": 6}, "reuss_lower_bound_on_youngs_modulus_gpa": 81.442, "neighbours": {"O": {"Ta": {"number": 1.785, "median_distance_angstrom": 1.965}, "Ti": {"number": 0.599, "median_distance_angstrom": 1.914}}, "Ta": {"O": {"number": 5.735, "median_distance_angstrom": 1.965}}, "Ti": {"O": {"number": 5.404, "median_distance_angstrom": 1.914}}}, "spectrum": {"note": "Near and below the gap it includes the defect states that so fast a quench leaves.", "photon_energy_ev": [3.4, 3.9, 4.4, 4.9, 5.4, 5.9, 6.4, 6.9, 7.4], "epsilon_2": [0.0, 0.0, 0.035, 0.891, 2.87, 4.482, 5.453, 5.724, 5.555]}, "notes_on_the_results": {"remarks": ["Cell 1 gave no elastic constants. They came out unstable, which this method's noise can cause.", "HSE06's highest filled and lowest empty levels at Γ, which may be a defect's, lie 4.41, 4.26, 4.52, 4.43 eV apart in the cells. It puts the six levels on each side of the gap 1.16 eV further apart, on average, than r²SCAN does.", "Tauc's line is fitted to the cells' mean r²SCAN spectrum of independent electrons, raised by that much, where α is 30,000 to 200,000 cm⁻¹. α first reaches 10,000 cm⁻¹ at 4.55 eV and 100,000 cm⁻¹ at 5.00 eV.", "The cells' own indices are 2.125, 2.237, 2.193, 2.111, and those cells' mean density is 6.777 g/cm³."]}, "run_times": ["melt and quench on the learned potential PET-MAD-S 1.6 (with VASP's single points, to correct its pressure), 6 runs (98 to 101 atoms): 7,292 to 8,422 s each on 4 vCPUs (AMD EPYC).", "r²SCAN+rVV10 relaxation in VASP, 6 runs (98 to 101 atoms): 612 to 6,377 s each on 16 vCPUs (AMD EPYC).", "r²SCAN response to a field in VASP, 4 runs (98 to 101 atoms): 1,317 to 2,195 s each on 16 vCPUs (AMD EPYC, Intel Xeon).", "r²SCAN response to a field in VASP (again, by damped steps, as the Born charges had missed their sum rule), 2 runs (101 atoms): 2,015 to 2,637 s each on 16 vCPUs (Intel Xeon).", "r²SCAN+rVV10 force constants in VASP, 4 runs (98 to 101 atoms): 597 to 1,567 s each on 16 vCPUs (AMD EPYC, Intel Xeon).", "r²SCAN+rVV10 elastic constants in VASP, with no result: 1,687 s on 16 vCPUs (AMD EPYC).", "HSE06 levels in VASP, 4 runs (98 to 101 atoms): 348 to 544 s each on 16 vCPUs (AMD EPYC).", "r²SCAN optical spectrum in VASP, 4 runs (98 to 101 atoms): 574 to 835 s each on 16 vCPUs (AMD EPYC, Intel Xeon).", "r²SCAN+rVV10 elastic constants in VASP, 5 runs (98 to 101 atoms): 982 to 1,559 s each on 16 vCPUs (AMD EPYC, Intel Xeon)."]}